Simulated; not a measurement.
{"fragment": "MoOCl4", "formula": "MoOCl4", "covered_by": "NH*, 6 in the cell, or 5.3 a nm²", "face": "Mo(110)", "about": "Part of a network of reactions for the thermal atomic layer deposition of Mo on itself. The slab was cut from the crystal at rev-vdW-DF2's lattice (a = 3.149 Å), and is 6.7 Å thick, with its lowest 50% of atoms held. In rev-vdW-DF2's tests of this slab with Cl, CO and an adatom, a finer k-mesh than the energies' moved an energy of adsorption by up to 0.03 eV (1.5%), a wider cell (where the site was the same) by 0.02 eV (0.8%), and more held layers by 0.02 eV (0.9%), where the percentages are of those energies' mean size. ", "method": "Plane-wave PAW DFT in our DFT code. rev-vdW-DF2 made the structures and vibrations, from starts that learned potentials proposed, and r²SCAN+rVV10, optB88-vdW and RPBE are single points on those structures. optB88-vdW is close kin to rev-vdW-DF2, so their agreement shows little. RPBE has no dispersion, so it binds large fragments too weakly, to the slab and to each other. A star marks what is adsorbed. Energies are electronic, with no zero-point energy unless they say so. PET-MAD ran with D3 dispersion. The slab is Mo64, with its lowest 32 atoms held, in a cell of 1.12 nm² by 25 Å, with a dipole correction. Its k-mesh is 2×2 shifted for structures and 3×3 for energies, which are extrapolated from a Gaussian smearing of 0.2 eV. Each energy had a search for lower electronic states. rev-vdW-DF2's also tested for a magnet, and the other methods have spin only where it found one. In a bond or a structure the slab's atoms are marked (s) and the layer's (l), and z is from the slab's highest atom under the layer alone. Atoms count as bonded within 1.22 times the sum of their covalent radii plus 0.1 Å, and hollows of different stacking aren't told apart. Wavenumbers are with the slab held still, so by the reduced mass the stretch of a bond to one of its atoms is too low, by up to about half where that atom is much the lighter. The layer is held still too, so the stretch of a heavy atom's bond to one of its light atoms can be several times too low. The layer's copies are spectators, and whatever the equation names is added to them. Every structure has that same count, which stay whole on the slab but are arranged anew, and its energy is taken against the layer alone, as its own search arranged it, which needn't be the lowest way. What is added can squeeze the spectators into the rest of a small cell, which can cost more than on a wide face at this coverage. Only a metal atom that is added, bare or in a complex, may bond to spectators, and not if one of its ligands is their like. Any other bond to one counts as another species, and so as another step. Whether such a layer would form, or last at a process's temperature, isn't tested here.", "the_layer_alone_in_rev-vdW-DF2": {"copies_by_their_bonds": {"N to 3 Mo": 4, "N to 4 Mo": 2}}, "known_errors": ["Against 9 binding energies of H, O and small molecules on Ru, Rh and Ir, derived from measurements, the mean absolute error was 0.33 eV (29% of the mean size) in rev-vdW-DF2, 0.49 (43%) in r²SCAN+rVV10, 0.33 (29%) in optB88-vdW and 0.29 (25%) in RPBE. In rev-vdW-DF2, all of them were too strong. RPBE's error is mostly that of NH₃ and two alkanes, which it binds too weakly or not at all. In rev-vdW-DF2, 7 differences between them of over 0.2 eV (0.61 on average) were 25% off, and 100% had the right sign. So rev-vdW-DF2 missed our pass mark (0.2 eV and 25%, with differences under 50% off and 85% right in sign). Trends between faces are barely tested. No measured case had a halogen, a precursor or a large ligand, or was on Mo or a compound.", "In all 26 whole reactions that were checked against tabulated enthalpies (of metal halides, carbonyls and RuO₄), all four methods put the way from the gaseous precursor to the film too far uphill, by a mean 1.6 to 1.9 eV a molecule (47% to 57% of the mean size). Their spread doesn't show this error, and how it's shared among the steps is unknown.", "That check is of clean faces. Among spectators only two values were checked, water's binding among O on Ru and CO's barrier to burning among O on Rh (with 0.44 of a layer, against the measured 0.5), and the mean absolute error was 0.18 eV (20% of the mean size) in rev-vdW-DF2, 0.33 (37%) in r²SCAN+rVV10, 0.18 (21%) in optB88-vdW and 0.27 (30%) in RPBE. These are too few for a pass.", "A lower arrangement may exist. A fragment that is no step's reactant has seldom had such a start.", "Of 161 random states and tops on covered faces, a search twice as long from another seed found one lower by over 0.1 eV for 29 (18%), by 1.12 eV at most, and only a higher one for 25. It found one for 1 of the 2 that had none.", "In 14 random cases with no spin in the narrower cells, VASP's r²SCAN+rVV10 gave the saddles' heights over their two ends within 0.008 eV of this program's on average (1.0% of their mean size), and 0.04 eV at worst."], "search": "The learned potential PET-MAD relaxed 56 starts, and then 48 changes to the lowest. The starts brought the free molecule down onto the layer or into a hole in it, or took its poses from the clean face, so a lower form may lie behind a barrier. One more had DFT's state on the clean face, held while the spectators settled. Some were set aside, as it broke up (17 starts). Another learned potential relaxed the lowest again. DFT relaxed 7 of the proposed structures. The given state is from one that was taken from the path of a step.", "reaction": "MoOCl4(g) → MoOCl4*", "its_energy_eV": {"covered": {"rev-vdW-DF2": -5.74, "r²SCAN+rVV10": -6.37, "optB88-vdW": -5.62, "RPBE": -3.25, "range": "3.12 eV, 59% of their mean size (0.75 eV without RPBE)", "signs": "agree"}, "clean": {"rev-vdW-DF2": -6.07, "r²SCAN+rVV10": -6.79, "optB88-vdW": -5.98, "RPBE": -3.88}}, "rise_from_the_clean_face_eV": {"rev-vdW-DF2": 0.34, "r²SCAN+rVV10": 0.42, "optB88-vdW": 0.37, "RPBE": 0.63, "range": "0.29 eV, 66% of their mean size (0.08 eV without RPBE)", "signs": "agree"}, "in_rev-vdW-DF2": {"bonded": "Mo to 3 Mo; Cl to 2 Mo (×2); Cl to 3 Mo; O to 3 Mo", "bonded_on_the_clean_face": "Mo to 4 Mo; Cl to 3 Mo (×2); Cl to 2 Mo; O to 3 Mo", "bonds_to_the_slab_Å": {"Mo1–Mo(s)": [2.52, 2.53, 2.85], "Cl2–Mo(s)": [2.56, 2.66], "Cl3–Mo(s)": [2.56, 2.67], "Cl4–Mo(s)": [2.59, 2.68, 2.68], "O6–Mo(s)": [2.03, 2.13, 2.15]}, "own_bonds_Å": {"Mo1–Cl2": 2.57, "Mo1–Cl3": 2.47, "Mo1–Cl4": 2.69, "Mo1–Cl5": 2.39, "Mo1–O6": 2.34}, "bader_charge_e": -2.37, "bader_charges_e": {"Mo1": 1.02, "Cl2": -0.57, "Cl3": -0.59, "Cl4": -0.55, "Cl5": -0.59, "O6": -1.08}, "work_function_eV": {"the_layer_alone": 3.47, "with_it": 4.71}, "wavenumbers_cm-1": "51 65 75 108 126 139 146 165 181 190 195 211 240 260 326 345 386 477", "to_the_nearest_spectators_Å": ["O6–N(l) 2.97", "Cl4–N(l) 3.10", "Cl4–N(l) 3.13"], "structure_Å": "Mo1 0.00 0.00 1.91; Cl2 -2.46 -0.69 2.13; Cl3 -0.87 2.29 2.16; Cl4 2.63 0.54 2.03; Cl5 0.32 -0.74 4.15; O6 0.95 -2.02 1.21; Mo(s) -1.35 -0.50 -0.17; Mo(s) 1.41 -0.44 -0.14; Mo(s) 0.44 2.06 -0.03; Mo(s) -3.98 -0.46 -0.03; Mo(s) -2.33 2.25 -0.08; Mo(s) 4.18 -0.54 0.13; Mo(s) 3.00 1.99 -0.08; Mo(s) -0.33 -2.95 -0.06; Mo(s) 2.48 -3.00 0.07; N(l) 2.18 -4.72 1.26; N(l) 5.63 0.41 1.30; N(l) 3.94 -2.22 1.34"}, "doubts": ["Some of these results are doubtful; see the notes after them."], "notes_on_the_results": {"doubts": ["MoOCl4* has a pose 0.15 eV lower in rev-vdW-DF2 that counts as broken, though its Mo–Cl distance is only 3.28 Å, so its energy depends on where a bond is taken to end.", "In rev-vdW-DF2 3 of 7 starts of MoOCl4* didn't stay as they were. The lowest of those became MoOCl* + 3 Cl*, 0.91 eV below the given state, which may be short-lived.", "On PET-MAD 17 of 56 starts of MoOCl4* broke up, so it may split where it reaches the slab, as most of those starts put it in a ready hole in the layer. Its state is only the lowest that stayed whole.", "In rev-vdW-DF2 2 of 4 starts of MoOCl4* on the clean face didn't stay as they were. The lowest of those became MoOCl2* + 2 Cl*, 1.17 eV below the given state, which may be short-lived.", "On PET-MAD 63 of 64 starts of MoOCl4* on the clean face broke up, so it may split as it lands. Its state is only the lowest that stayed whole."]}, "run_times": ["a search for a fragment's layers with the learned potential PET-MAD (100 atoms): 1,037 s on 16 vCPUs (AMD EPYC).", "anneals by molecular dynamics, and relaxations with a learned potential, and not DFT (76 atoms): 99 s on one shared H100.", "relaxations with a learned potential, and not DFT, 2 runs (76 to 82 atoms): 1 to 3 s each on one shared H100.", "rev-vdW-DF2 relaxation of a slab in our DFT code, 12 runs (76 to 82 atoms): 44 to 383 s each on 16 vCPUs (AMD EPYC).", "rev-vdW-DF2 single point on a slab in our DFT code, with a search for lower electronic states, 8 runs (76 to 82 atoms): 26 to 696 s each on 16 vCPUs (AMD EPYC).", "a search for a fragment's poses with the learned potential PET-MAD (70 atoms): 375 s on 16 vCPUs (AMD EPYC).", "a search for a fragment's poses among spectators with the learned potential PET-MAD, 2 runs (82 atoms): 691 to 846 s each on 16 vCPUs (AMD EPYC).", "a search for spectators' places around a held fragment with the learned potential PET-MAD (82 atoms): 83 s on 16 vCPUs (AMD EPYC).", "r²SCAN+rVV10 single point on a slab in our DFT code, with a search for lower electronic states, 4 runs (76 to 82 atoms): 143 to 606 s each on 16 vCPUs (AMD EPYC).", "optB88-vdW single point on a slab in our DFT code, with a search for lower electronic states, 4 runs (76 to 82 atoms): 47 to 406 s each on 16 vCPUs (AMD EPYC).", "RPBE single point on a slab in our DFT code, with a search for lower electronic states, 4 runs (76 to 82 atoms): 33 to 429 s each on 16 vCPUs (AMD EPYC).", "rev-vdW-DF2 force constants of an adsorbate by finite differences in our DFT code (82 atoms): 877 s on 16 vCPUs (AMD EPYC).", "rev-vdW-DF2 relaxation with a molecule's height held in our DFT code, with the learned potential PET-MAD choosing the steps (82 atoms): 244 s on 16 vCPUs (AMD EPYC)."]}